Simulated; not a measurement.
{"formula": "SrPd5Si3", "space_group": "Cmcm", "property": "optical response and colour of a metal", "method": {"name": "r²SCAN", "program": "dft", "known_error": "In our tests on 21 metals, its reflectance near 633 nm missed the measured one by 4 percentage points in the median, but by 19 to 28 in copper, TiN and AuAl₂, and in an earlier test by 38 in VN."}, "notes": ["The spectrum is that of independent particles, without local fields or spin–orbit coupling. The free electrons' damping isn't calculated, but taken as 0.1 eV. The transitions between bands are smeared by 0.1 eV, and their lifetimes, which would smooth peaks and dips, are left out.", "A reflectance is a flat surface's at normal incidence, and the colour is that of its mirror reflection in daylight. They and ε are means over polarisations. The film is free-standing and has that mean ε, and the sunlight is AM1.5G. The sphere is far smaller than the wavelength, and a value for a range is a mean over photon energy.", "The lowest plasmon is taken as the first energy at which ε₁ rises through zero with an ε₂ under 2, or under 5 if that zero is sharp. The strongest peak of energy loss can lie far higher. Over 8 eV ε₁ often grazes zero, so the plasmon can be many eV wide, and another zero could have counted. Its energy hasn't been tested against measurement."], "structure": {"cell": {"a": 3.935, "b": 12.506, "c": 12.678}, "sites": [["Sr", "4c", 0, 0.157, 0.25], ["Pd", "4a", 0, 0, 0], ["Pd", "8f", 0, 0.2041, 0.5716], ["Pd", "8f", 0, 0.4463, 0.1447], ["Si", "4c", 0, 0.8877, 0.25], ["Si", "8f", 0, 0.3855, 0.5356]], "relaxed_in": "r²SCAN", "starting_structure": "a calculated one from the Alexandria database"}, "values": {"unscreened_plasma_energy_of_free_electrons_eV": 3.46, "least_unscreened_plasma_energy_over_polarisations_eV": 3.1, "polarisation_of_plasmon_and_onset": "along a", "lowest_plasmon_eV": 14.95, "interband_onset_eV": null, "reflectance_percent": {"450 nm": 51, "550 nm": 54, "633 nm": 59, "650 nm": 60}, "permittivity_at_633_nm": {"ε1": -6.0, "ε2": 16}, "interband_ε2": {"0.5 eV": 63, "0.75 eV": 46, "1 eV": 34, "1.25 eV": 29, "1.5 eV": 28, "2 eV": 15, "3 eV": 8.8, "5 eV": 5.0}, "plasmonic_quality_−ε1/ε2_at_633_nm": 0.39, "colour_CIELAB": {"L*": 79, "a*": 1, "b*": 4, "C*": 4}, "sunlight_absorbed_by_an_opaque_piece_percent": 41, "daylight_through_a_10_nm_film_percent": 30, "width_of_hyperbolic_range_eV": 0.0, "absorption_of_a_small_sphere_in_water_um2_per_um3": {"400 to 700 nm": 22, "700 to 1350 nm": 5.1}, "mean_interband_ε2_from_800_to_2500_nm": 37}, "ground_state": {"method": "r²SCAN", "program": "dft", "energy_above_hull_meV_per_atom": 14, "magnetic_order": "none"}, "notes_on_the_results": {"notes": ["The free electrons' plasma energy is 3.46 eV (4.0 along a, 3.1 along b and 3.2 along c). The plasmon is given for light polarised along a, where the crystal conducts best. That polarisation's ε₁ first rises through zero at 4.05 eV, but with an ε₂ of 5.7 that is too damped to count as a plasmon. The lowest zero that is sharp, or has little loss, is the plasmon at 14.95 eV.", "For light polarised along a, the ε₂ of the transitions between bands is already over 1 at 0.3 eV, the lowest energy that is looked at, so no onset is given. A clear window, in which it stays under 1 just above the plasmon, is looked for only where the plasmon lies under 5 eV.", "At 633 nm, by axis, ε is −5.8 + 15i along a, −13 + 15i along b and 0.47 + 17i along c. Depending on the polarisation, it reflects 58% along a, 69% along b and 50% along c, a contrast of 19 points.", "The absorption of a small sphere of it in water has no strong, clear peak between 0.5 and 5 eV, but rises to 61 μm² per μm³ by 5 eV. The sphere's plasmon needs ε₁ near −3.5 and a small ε₂.", "From 0.70 eV to 1.46 eV, ε₁ is negative for one polarisation and positive for another, and that is the widest of several such stretches. But to count as hyperbolic it has to be larger in size than ε₂ in both, and no such range is 0.05 eV wide. Within that stretch it comes nearest at 1.22 eV, where ε is −4.7 + 33i along a, −5.3 + 30i along b and 4.4 + 26i along c."]}, "run_times": {"this_property": ["r²SCAN single point with independent-particle optics (18 atoms, 192 k-points, 266 bands, k·p interpolation between the k-points): 1.8 min on 16 vCPUs (AMD EPYC)."]}}